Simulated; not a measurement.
{"formula": "RhBi2", "space_group": "P-1", "property": "orbital make-up of the electronic states", "method": {"name": "r²SCAN+rVV10, with Löwdin's projections of the states", "program": "our DFT code", "known_error": "In our tests on 61 crystals, our DFT code and VASP agreed within 0.05 eV on a centre and 1 point on a share nine times in ten, but another choice of orbitals often changes a share by 10 to 60% of itself, and typically moves a centre by 0.1 eV, or by 0.3 for an early metal's d and 0.7 for a metal's p."}, "notes": ["Our DFT code projects the states on free atoms' orbitals, made orthogonal by Löwdin's method, and our own script averages over energy, so counts and shares are approximate.", "A shell's centre is the mean energy of the middle 80% of its filled states, over all its element's atoms, and its marks are the means around their 10% and 90% points. Its count includes its share of the bonds, so a formally empty shell has one too.", "Energies are from the Fermi level, and states are counted down to −12 eV, or −17 for Bi 6s and Bi 6p. A shell may have gaps between its marks, so its centre is a mean and needn't be a level. Weight in a distant band can pull a mark far out, and the centre too.", "Densities of states are of both spins, and are converged to about 5%, except beside narrow peaks and in dips. Those at the Fermi level are averaged over about 0.1 eV, so beside a steep edge they take in its tail.", "The rest of the states lies in shells that aren't named, such as most elements' outer s, or in no orbital, as between the atoms. Most metals' empty p shells aren't projected on, so their neighbours' counts and shares take in part of that weight.", "These states are calculated without spin–orbit coupling, which would split Bi 6p.", "The remaining notes are on the crystal's structure and ground state.", "A real form can lie above another if it is made at high pressure or temperature. DFT can also misrank two forms, as r²SCAN puts rutile above anatase, and hcp Co above bcc."], "structure": {"cell": {"a": 6.799, "b": 7.055, "c": 7.086, "alpha": 104.74, "beta": 100.06, "gamma": 105.83}, "sites": [["Rh", "2i", 0.0423, 0.0385, 0.2149], ["Rh", "2i", 0.0436, 0.5959, 0.2177], ["Bi", "2i", 0.2186, 0.4349, 0.5116], ["Bi", "2i", 0.2378, 0.951, 0.5329], ["Bi", "2i", 0.2475, 0.8103, 0.9894], ["Bi", "2i", 0.2615, 0.3328, 0.0461]], "relaxed_in": "r²SCAN+rVV10", "starting_structure": "a measured one from the Crystallography Open Database"}, "values": {"filled_shells": {"Rh 4d": {"electrons_per_atom": 8.5, "centre_eV": -2.54, "lower_mark_eV": -4.4, "upper_mark_eV": -1.1}, "Bi 6s": {"electrons_per_atom": 1.8, "centre_eV": -10.99, "lower_mark_eV": -12.6, "upper_mark_eV": -5.8}, "Bi 6p": {"electrons_per_atom": 3.0, "centre_eV": -3.13, "lower_mark_eV": -6.3, "upper_mark_eV": -0.8}}, "states_at_the_fermi_level_per_eV_per_atom": 0.18, "mean_states_per_eV_per_atom_in_ranges_from_the_fermi_level": {"−1.5 to 0 eV": 0.66, "−0.3 to 0 eV": 0.26, "0 to 0.3 eV": 0.23, "0 to 1.5 eV": 0.46}, "shares_at_the_fermi_level_percent": {"Bi 6p": 60, "Rh 4d": 31, "Bi 6s": 5, "the rest": 4}, "states_at_the_fermi_level_per_eV_per_atom_of_its_element": {"Rh 4d": 0.17, "Bi 6s": 0.013, "Bi 6p": 0.16}}, "ground_state": {"method": "r²SCAN+rVV10", "program": "our DFT code", "energy_above_hull_meV_per_atom": 20, "magnetic_order": "none"}, "notes_on_the_results": {"notes": ["Within 1.5 eV of the Fermi level the density of states, per eV and atom and averaged over about 0.1 eV, is highest (0.97) at −1.20 eV. Within 1.5 eV of the Fermi level it is lowest (0.17) at +0.05 eV.", "The remaining notes are on the crystal's structure and ground state.", "The crystal lies 20 meV per atom above another structure of this formula, a measured one (COD 1540264) in space group P2_1/c."]}, "run_times": {"this_property": ["Our DFT code, r²SCAN+rVV10 single point with density of states (12 atoms, 6×6×6 k-mesh, 1,100-point k-mesh for the density of states): 2.0 min on 16 vCPUs (AMD EPYC)."]}}